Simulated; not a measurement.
{"material": "amorphous Ga₀.₉Ta₀.₁O₁.₆ on Ge", "family": "amorphous insulators on silicon, germanium and other cubic channels", "design": {"channel": "Ge", "host": "Ga", "guest": "Ta", "share": 0.1, "nitrogen": 0}, "what": "one cell of amorphous Ga₀.₉Ta₀.₁O₁.₆", "formula": "Ga41Ta5O74", "method": "Quenched from the melt with the learned potential PET-MAD, which also gave the vibrations, and relaxed with its cell in r²SCAN (our DFT code). The gap with vibrations is from one snapshot, so its difference from the gap at rest is noisy. A gap is at Γ. It passes over one filled level for every 20 anions, and up to as many empty ones that are spread over fewer than ten atoms. The optical permittivity is from r²SCAN in VASP.", "check_against_measurements": {"summary": "This method failed its check, against internal photoemission from one group on 12 channels and photoemission from seven groups on silicon. Between channels, a change in the insulator's conduction edge over the channel's valence edge was 0.68 eV off (root mean square), where 0.5 was allowed and predicting no change gives 0.70. A change of insulator was 0.69 eV off for electrons, against 0.64, and 0.87 for holes, against 0.92. Without silica, both were about twice as far off as predicting no change. Against internal photoemission, the conduction edges of insulators other than silica lay 0.5 eV too low on silicon, on average, and 0.5 eV too high on germanium. Barriers for holes were 0.7 eV too high on average, and Al₂O₃'s and HfO₂'s on silicon 0.9 to 2.3 eV too high. Nine of the alloy channels weren't compared, SiGe among them. The channel's gap, which the barrier for electrons subtracts, is unchecked, as are the density, the permittivity and the bonds.", "properties": {}}, "caveats": ["By our own rule, a cell is partly crystallised if its cations' strongest Bragg peak is over half a perfect crystal's. Glassy ones have 0.15 to 0.4 of it, and some lie between.", "The hybrid's gaps of these glasses can miss those of real films by about 2 eV either way. Silica's is 9.9 eV against a measured 8.9 (Afanas'ev and Stesmans, 2000)."], "quench_ps": 15.0, "partly_crystallised": false, "density_g_cm3": 5.412, "optical_permittivity_zz": 3.498, "gap_ev": {"r2scan": 2.897, "hse06": 4.048, "dielectric_dependent_pbe0": 5.148, "dielectric_dependent_pbe0_with_vibrations": 4.98}, "cations": {"Ga": {"anions_around": 4.415, "median_bond_angstrom": 1.878}, "Ta": {"anions_around": 5.8, "median_bond_angstrom": 2.002}}, "largest_force_left_ev_angstrom": 0.021, "structure_from_learned_potential": {"lattice_angstrom": [[11.505, 0.0, 0.0], [0.0, 11.505, 0.0], [0.0, 0.0, 11.505]], "sites_fractional": [["O", 0.8893, 0.7435, 0.8531], ["O", 0.5661, 0.1338, 0.3981], ["O", 0.151, 0.233, 0.4781], ["O", 0.7403, 0.2493, 0.6928], ["O", 0.6492, 0.0547, 0.86], ["Ga", 0.0009, 0.8575, 0.3512], ["Ga", 0.8419, 0.7171, 0.54], ["O", 0.8647, 0.857, 0.2588], ["O", 0.739, 0.338, 0.4138], ["O", 0.9082, 0.8509, 0.4913], ["O", 0.1189, 0.8668, 0.2401], ["O", 0.7755, 0.1057, 0.3003], ["Ga", 0.6206, 0.8658, 0.5526], ["O", 0.1668, 0.3703, 0.206], ["Ga", 0.8201, 0.997, 0.1842], ["O", 0.122, 0.0302, 0.6063], ["Ga", 0.2032, 0.9668, 0.7252], ["O", 0.8973, 0.2982, 0.035], ["O", 0.5971, 0.0038, 0.6194], ["Ga", 0.3327, 0.1884, 0.7], ["Ga", 0.1055, 0.6237, 0.0676], ["Ta", 0.1058, 0.5841, 0.5058], ["Ga", 0.9517, 0.6217, 0.7717], ["Ga", 0.6084, 0.4451, 0.9035], ["Ga", 0.3803, 0.9268, 0.1249], ["O", 0.6626, 0.8913, 0.3945], ["O", 0.2413, 0.9779, 0.0593], ["O", 0.1611, 0.6339, 0.2161], ["Ga", 0.3696, 0.5421, 0.9602], ["O", 0.7744, 0.4975, 0.582], ["Ta", 0.9471, 0.1326, 0.9961], ["O", 0.3067, 0.8554, 0.6769], ["O", 0.0289, 0.017, 0.4027], ["Ga", 0.6698, 0.2345, 0.3187], ["O", 0.5997, 0.5272, 0.7731], ["Ga", 0.7426, 0.5413, 0.1321], ["Ta", 0.2316, 0.7137, 0.7656], ["O", 0.9011, 0.1577, 0.8472], ["O", 0.4927, 0.2091, 0.6907], ["O", 0.3136, 0.2273, 0.0543], ["Ga", 0.2346, 0.7678, 0.2892], ["Ga", 0.2034, 0.0654, 0.4528], ["Ga", 0.4837, 0.7853, 0.923], ["Ga", 0.9633, 0.8894, 0.8372], ["O", 0.9565, 0.5714, 0.0301], ["Ga", 0.5865, 0.9992, 0.3016], ["O", 0.6618, 0.9479, 0.1608], ["O", 0.6381, 0.2852, 0.9103], ["O", 0.2234, 0.6669, 0.606], ["O", 0.3885, 0.5269, 0.2145], ["Ga", 0.7277, 0.7682, 0.2873], ["O", 0.9744, 0.4818, 0.4511], ["Ga", 0.9105, 0.1356, 0.3897], ["Ga", 0.1062, 0.3105, 0.6054], ["Ga", 0.733, 0.2731, 0.0426], ["O", 0.9566, 0.2837, 0.6518], ["O", 0.1043, 0.6181, 0.8247], ["O", 0.9653, 0.2601, 0.3163], ["O", 0.2285, 0.5131, 0.0318], ["O", 0.0436, 0.7741, 0.0359], ["Ga", 0.3559, 0.1783, 0.2153], ["Ga", 0.0871, 0.922, 0.0924], ["O", 0.0403, 0.9932, 0.9366], ["Ga", 0.323, 0.8134, 0.5221], ["O", 0.3293, 0.6951, 0.4001], ["O", 0.0906, 0.3894, 0.9121], ["O", 0.2747, 0.0811, 0.8159], ["O", 0.7647, 0.6991, 0.1277], ["O", 0.4415, 0.0351, 0.2255], ["O", 0.1086, 0.4688, 0.6425], ["Ga", 0.1766, 0.4539, 0.7908], ["O", 0.4733, 0.4241, 0.9953], ["O", 0.6399, 0.2896, 0.1706], ["O", 0.8851, 0.4773, 0.8023], ["Ga", 0.4786, 0.6546, 0.1738], ["Ga", 0.8811, 0.738, 0.0205], ["O", 0.3436, 0.1068, 0.5584], ["O", 0.3342, 0.7671, 0.8795], ["Ga", 0.8683, 0.1438, 0.6917], ["O", 0.5965, 0.5277, 0.186], ["O", 0.3102, 0.5493, 0.808], ["O", 0.8249, 0.8981, 0.996], ["O", 0.1138, 0.8408, 0.7803], ["O", 0.7006, 0.7344, 0.613], ["Ga", 0.6219, 0.1905, 0.7837], ["Ga", 0.4999, 0.4015, 0.1648], ["O", 0.5653, 0.7253, 0.2893], ["Ga", 0.182, 0.3426, 0.0462], ["Ga", 0.1206, 0.2636, 0.3199], ["Ga", 0.2353, 0.1107, 0.971], ["Ga", 0.9719, 0.9761, 0.5654], ["O", 0.4309, 0.303, 0.2654], ["O", 0.4822, 0.7888, 0.532], ["O", 0.9723, 0.0338, 0.1407], ["Ga", 0.833, 0.3844, 0.6781], ["Ga", 0.2419, 0.5032, 0.2627], ["O", 0.8388, 0.4792, 0.2406], ["O", 0.7883, 0.6504, 0.3976], ["Ga", 0.6342, 0.5748, 0.6276], ["O", 0.7439, 0.4571, 0.997], ["O", 0.2587, 0.9141, 0.4198], ["O", 0.4794, 0.6517, 0.0104], ["O", 0.4887, 0.9256, 0.0075], ["O", 0.8655, 0.0983, 0.5378], ["Ga", 0.931, 0.4325, 0.9525], ["Ta", 0.6658, 0.9493, 0.9778], ["O", 0.5466, 0.5471, 0.501], ["O", 0.9054, 0.9735, 0.7152], ["O", 0.9652, 0.6521, 0.617], ["Ga", 0.4892, 0.6675, 0.4231], ["O", 0.3575, 0.7808, 0.1775], ["O", 0.6343, 0.8148, 0.8885], ["Ga", 0.5071, 0.1103, 0.5494], ["Ta", 0.8232, 0.4783, 0.3989], ["O", 0.2233, 0.1383, 0.296], ["O", 0.2264, 0.3022, 0.7207], ["O", 0.0796, 0.7175, 0.4152], ["O", 0.1028, 0.1949, 0.0168], ["O", 0.2025, 0.4906, 0.417], ["O", 0.7786, 0.1113, 0.0505]]}, "structure_after_r2scan": {"lattice_angstrom": [[11.266, 0.015, -0.08], [0.015, 11.632, 0.236], [-0.08, 0.236, 11.589]], "sites_fractional": [["O", 0.8866, 0.7407, 0.8482], ["O", 0.565, 0.134, 0.4115], ["O", 0.1482, 0.2365, 0.4778], ["O", 0.7393, 0.2506, 0.6921], ["O", 0.6419, 0.0589, 0.8678], ["Ga", 0.0083, 0.8642, 0.356], ["Ga", 0.8411, 0.7185, 0.5317], ["O", 0.8704, 0.8564, 0.2616], ["O", 0.7193, 0.3483, 0.403], ["O", 0.9148, 0.8523, 0.4958], ["O", 0.1239, 0.8664, 0.2402], ["O", 0.7629, 0.0931, 0.2943], ["Ga", 0.6177, 0.8613, 0.5539], ["O", 0.1701, 0.3646, 0.2058], ["Ga", 0.8265, 0.9962, 0.1845], ["O", 0.117, 0.0373, 0.6145], ["Ga", 0.2011, 0.9672, 0.7327], ["O", 0.9001, 0.2945, 0.0301], ["O", 0.5983, 0.993, 0.6242], ["Ga", 0.3332, 0.1868, 0.7056], ["Ga", 0.1088, 0.6207, 0.0602], ["Ta", 0.1037, 0.582, 0.5035], ["Ga", 0.9441, 0.6229, 0.7666], ["Ga", 0.6147, 0.4493, 0.9024], ["Ga", 0.3915, 0.926, 0.137], ["O", 0.6621, 0.8855, 0.3971], ["O", 0.2501, 0.9815, 0.069], ["O", 0.1572, 0.6251, 0.2113], ["Ga", 0.3717, 0.5491, 0.9541], ["O", 0.7697, 0.4932, 0.5799], ["Ta", 0.9534, 0.131, 0.9914], ["O", 0.3042, 0.8562, 0.6818], ["O", 0.0234, 0.0227, 0.4027], ["Ga", 0.6138, 0.2642, 0.3247], ["O", 0.5929, 0.5306, 0.7714], ["Ga", 0.7488, 0.5452, 0.13], ["Ta", 0.2269, 0.7152, 0.764], ["O", 0.8989, 0.1549, 0.845], ["O", 0.4953, 0.2053, 0.6945], ["O", 0.3229, 0.2278, 0.0633], ["Ga", 0.2295, 0.7528, 0.2783], ["Ga", 0.2035, 0.0702, 0.4648], ["Ga", 0.4787, 0.7891, 0.928], ["Ga", 0.9554, 0.893, 0.8408], ["O", 0.9574, 0.5705, 0.026], ["Ga", 0.6115, 0.0127, 0.3105], ["O", 0.6711, 0.9329, 0.1574], ["O", 0.6462, 0.2913, 0.9112], ["O", 0.2194, 0.674, 0.6029], ["O", 0.3885, 0.519, 0.2134], ["Ga", 0.7265, 0.7744, 0.279], ["O", 0.9705, 0.4775, 0.4538], ["Ga", 0.8947, 0.136, 0.3852], ["Ga", 0.1089, 0.312, 0.6039], ["Ga", 0.7361, 0.265, 0.0474], ["O", 0.9583, 0.2825, 0.6514], ["O", 0.1001, 0.6154, 0.8189], ["O", 0.9578, 0.254, 0.3054], ["O", 0.2321, 0.514, 0.0297], ["O", 0.049, 0.7724, 0.0337], ["Ga", 0.3638, 0.1752, 0.2218], ["Ga", 0.0939, 0.9177, 0.0887], ["O", 0.049, 0.9948, 0.9332], ["Ga", 0.3127, 0.8105, 0.5252], ["O", 0.3245, 0.6999, 0.3984], ["O", 0.0922, 0.3919, 0.9134], ["O", 0.2789, 0.0785, 0.8223], ["O", 0.7677, 0.7025, 0.1222], ["O", 0.4585, 0.0385, 0.2271], ["O", 0.1116, 0.4677, 0.6408], ["Ga", 0.1777, 0.4533, 0.7892], ["O", 0.4747, 0.4271, 0.9913], ["O", 0.6384, 0.2922, 0.1649], ["O", 0.8829, 0.4758, 0.7989], ["Ga", 0.4797, 0.6494, 0.1744], ["Ga", 0.8837, 0.7339, 0.0129], ["O", 0.3419, 0.1093, 0.5673], ["O", 0.3272, 0.7589, 0.8851], ["Ga", 0.8676, 0.1437, 0.6884], ["O", 0.6012, 0.5263, 0.1871], ["O", 0.311, 0.5507, 0.8035], ["O", 0.8349, 0.898, 0.9778], ["O", 0.1071, 0.84, 0.7817], ["O", 0.7017, 0.7294, 0.6112], ["Ga", 0.6254, 0.1968, 0.7912], ["Ga", 0.502, 0.405, 0.1544], ["O", 0.5652, 0.7235, 0.2858], ["Ga", 0.1851, 0.3422, 0.0468], ["Ga", 0.1157, 0.2569, 0.3187], ["Ga", 0.2458, 0.1118, 0.9757], ["Ga", 0.9673, 0.9803, 0.5656], ["O", 0.4513, 0.2986, 0.2725], ["O", 0.4763, 0.7861, 0.5339], ["O", 0.9793, 0.0282, 0.1346], ["Ga", 0.8353, 0.3832, 0.6778], ["Ga", 0.2394, 0.4961, 0.2645], ["O", 0.8461, 0.4868, 0.2432], ["O", 0.7861, 0.6525, 0.3941], ["Ga", 0.6318, 0.5735, 0.6257], ["O", 0.7494, 0.4661, 0.9964], ["O", 0.2454, 0.9213, 0.4354], ["O", 0.4832, 0.6516, 0.0124], ["O", 0.4887, 0.9227, 0.0116], ["O", 0.8576, 0.1026, 0.5351], ["Ga", 0.9266, 0.4344, 0.9519], ["Ta", 0.6691, 0.9452, 0.9783], ["O", 0.5439, 0.5504, 0.498], ["O", 0.8995, 0.9774, 0.7145], ["O", 0.9625, 0.646, 0.6116], ["Ga", 0.4871, 0.6749, 0.4222], ["O", 0.3573, 0.7764, 0.1733], ["O", 0.6318, 0.8177, 0.8892], ["Ga", 0.5081, 0.1056, 0.5611], ["Ta", 0.8155, 0.4826, 0.3981], ["O", 0.2314, 0.1414, 0.3052], ["O", 0.2277, 0.3014, 0.7239], ["O", 0.0743, 0.7129, 0.4085], ["O", 0.1108, 0.1953, 0.0132], ["O", 0.203, 0.4907, 0.4178], ["O", 0.7828, 0.1071, 0.0507]]}, "run_times": ["r²SCAN and HSE06 on the channel's crystal in our DFT code (8 atoms): 44 s on 16 vCPUs (Intel Xeon).", "melt, quench and vibrations of the glass with PET-MAD, 6 runs (120 atoms): 2,611 to 5,065 s each on 4 vCPUs (AMD EPYC).", "r²SCAN relaxation of the glass in our DFT code, 6 runs (120 atoms): 136 to 478 s each on 16 vCPUs (AMD EPYC, Intel Xeon).", "levels of the glass in our DFT code, once with HSE06 and twice with dielectric-dependent PBE0, 6 runs (120 atoms): 366 to 683 s each on 16 vCPUs (AMD EPYC).", "melt and quench of the insulator on the channel with PET-MAD, 10 runs (250 atoms): 560 to 2,364 s each on 16 vCPUs (AMD EPYC, Intel Xeon).", "r²SCAN relaxation of the stack in our DFT code, 10 runs (250 atoms): 265 to 621 s each on 16 vCPUs (AMD EPYC, Intel Xeon)."]}